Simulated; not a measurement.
{"formula": "Hf7SiO16", "space_group": "P-1", "property": "orbital make-up of the electronic states", "method": {"name": "r²SCAN, with Löwdin's projections of the states", "program": "our DFT code", "known_error": "In our tests on 61 crystals, our DFT code and VASP agreed within 0.05 eV on a centre and 1 point on a share nine times in ten, but another choice of orbitals often changes a share by 10 to 60% of itself, and typically moves a centre by 0.1 eV, or by 0.3 for an early metal's d and 0.7 for a metal's p."}, "notes": ["Our DFT code projects the states on free atoms' orbitals, made orthogonal by Löwdin's method, and our own script averages over energy, so counts and shares are approximate.", "A shell's centre is the mean energy of the middle 80% of its filled states, over all its element's atoms, and its marks are the means around their 10% and 90% points. Its count includes its share of the bonds, so a formally empty shell has one too.", "What a shell has below the lowest energy that is counted, as in the 2s bands of N, O and F, is left out, so its count can be short.", "Energies are from the valence-band top, and states are counted down to −12 eV. A shell may have gaps between its marks, so its centre is a mean and needn't be a level. Weight in a distant band can pull a mark far out, and the centre too.", "The shares of the highest filled and the lowest empty state are means over any states that are degenerate with them. Those within 0.3 eV can differ, since a flatter band nearby can outweigh that state.", "The rest of the states lies in shells that aren't named, such as most elements' outer s, or in no orbital, as between the atoms. Most metals' empty p shells aren't projected on, so their neighbours' counts and shares take in part of that weight.", "These states are calculated without spin–orbit coupling, which would split Hf 5d.", "The remaining notes are on the crystal's structure and ground state.", "The gap in r²SCAN is typically 20 to 30% too narrow, by our tests."], "structure": {"cell": {"a": 6.778, "b": 7.879, "c": 10.13, "alpha": 91.28, "beta": 91.38, "gamma": 93.54}, "sites": [["Hf", "2i", -0.0001, 0.2681, 0.2424], ["Hf", "2i", 0.0047, 0.7237, 0.2646], ["Hf", "2i", 0.2452, 0.0355, 0.5164], ["Hf", "2i", 0.2501, 0.0372, 0.031], ["Hf", "2i", 0.255, 0.4814, 0.4837], ["Hf", "2i", 0.2563, 0.4997, 0.9712], ["Hf", "2i", 0.4882, 0.7804, 0.2237], ["Si", "2i", 0.4589, 0.7764, 0.7185], ["O", "2i", 0.0316, 0.9142, 0.8969], ["O", "2i", 0.0339, 0.9264, 0.3871], ["O", "2i", 0.0413, 0.4956, 0.6264], ["O", "2i", 0.0408, 0.4816, 0.1231], ["O", "2i", 0.1595, 0.2502, 0.4117], ["O", "2i", 0.2038, 0.2567, 0.895], ["O", "2i", 0.21, 0.8193, 0.1338], ["O", "2i", 0.2302, 0.8334, 0.6469], ["O", "2i", 0.2852, 0.6742, 0.3538], ["O", "2i", 0.2943, 0.254, 0.6405], ["O", "2i", 0.3035, 0.6758, 0.8326], ["O", "2i", 0.3225, 0.2264, 0.1828], ["O", "2i", 0.4518, 1.0078, 0.881], ["O", "2i", 0.4581, 0.0313, 0.3698], ["O", "2i", 0.4688, 0.5764, 0.1047], ["O", "2i", 0.4824, 0.6113, 0.6058]], "relaxed_in": "r²SCAN", "starting_structure": "a calculated one from the Open Quantum Materials Database"}, "values": {"filled_shells": {"Hf 5d": {"electrons_per_atom": 1.7, "centre_eV": -3.37, "lower_mark_eV": -4.9, "upper_mark_eV": -1.3}, "Si 3p": {"electrons_per_atom": 0.9, "centre_eV": -4.57, "lower_mark_eV": -5.3, "upper_mark_eV": -2.4}, "O 2p": {"electrons_per_atom": 5.0, "centre_eV": -2.43, "lower_mark_eV": -4.7, "upper_mark_eV": -0.6}}, "shares_within_0.3_eV_of_the_valence_band_top_percent": {"O 2p": 95, "Hf 5d": 3, "the rest": 2}, "shares_within_0.3_eV_of_the_conduction_band_bottom_percent": {"Hf 5d": 82, "O 2p": 11, "Si 3p": 1, "the rest": 6}, "shares_of_the_highest_filled_state_percent": {"O 2p": 96, "Hf 5d": 2, "the rest": 2}, "shares_of_the_lowest_empty_state_percent": {"Hf 5d": 85, "O 2p": 9, "Si 3p": 1, "the rest": 5}}, "ground_state": {"method": "r²SCAN", "program": "our DFT code", "energy_above_hull_meV_per_atom": 97, "magnetic_order": "none"}, "run_times": {"this_property": ["Our DFT code, r²SCAN single point with density of states (48 atoms, 48 k-points, 336-point k-mesh for the density of states): 6.4 min on 16 vCPUs (AMD EPYC)."]}}